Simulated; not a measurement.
{"formula": "K4Y3BiSe8", "space_group": "R-3m", "property": "electric field gradients and quadrupole couplings", "method": {"name": "r²SCAN+rVV10", "program": "dft", "known_error": "In our tests on 74 crystals, 83 quadrupole couplings of various elements lay typically 10% from the measured ones, and within 25% four times in five, though small ones can be far off."}, "notes": ["The gradients are for atoms at rest. Vzz is the tensor's principal value of largest size. A coupling is the size of eQVzz/h, for the isotope's tabulated quadrupole moment Q (Stone, IAEA, INDC(NDS)-0833, 2021, and for Bi arXiv:2503.19488). A site's number counts its element's sites in the structure's order. The gradients are calculated with harder PAW data than usual, which can change the gradients at elements other than Bi by about a tenth.", "Spin–orbit coupling is left out, which can move the gradients at and beside Bi. In our tests it moved some heavy elements' by next to nothing, and Bi's in Bi₂Se₃ by over half.", "The remaining notes are on the crystal's structure and ground state.", "Without spin–orbit coupling, the gap in r²SCAN+rVV10 of a compound of Pb, Bi or Po can be far wider than the real one, as it is in PbTe and Bi₂Te₃.", "With spin–orbit coupling a gap in r²SCAN+rVV10 is usually too narrow, so it needn't be nearer the real one than the gap without."], "values": {"sites": {"K1": {"Vzz_1e21_V_per_m2": -1.32, "asymmetry": 0.0, "isotope": "39K", "quadrupole_coupling_size_MHz": 1.92, "highest_NQR_line_MHz": 0.961}, "K2": {"Vzz_1e21_V_per_m2": -1.33, "asymmetry": 0.04, "isotope": "39K", "quadrupole_coupling_size_MHz": 1.94, "highest_NQR_line_MHz": 0.969}, "Y": {"Vzz_1e21_V_per_m2": 1.23, "asymmetry": 0.18}, "Bi": {"Vzz_1e21_V_per_m2": -5.53, "asymmetry": 0.0, "Vzz_axis": "along c", "isotope": "209Bi", "quadrupole_coupling_size_MHz": 56.4, "highest_NQR_line_MHz": 9.4}, "Se1": {"Vzz_1e21_V_per_m2": -0.72, "asymmetry": 0.0}, "Se2": {"Vzz_1e21_V_per_m2": 12.1, "asymmetry": 0.06}}}, "structure": {"cell": {"a": 8.408, "c": 22.671}, "sites": [["K", "3a", 0, 0, 0], ["K", "9e", 0.5, 0, 0], ["Y", "9d", 0.5, 0, 0.5], ["Bi", "3b", 0, 0, 0.5], ["Se", "6c", 0, 0, 0.2358], ["Se", "18h", 0.1637, 0.8363, 0.0966]], "relaxed_in": "r²SCAN+rVV10", "starting_structure": "a calculated one from the Alexandria database"}, "ground_state": {"method": "r²SCAN+rVV10", "program": "dft", "energy_above_hull_meV_per_atom": 1, "magnetic_order": "none"}, "notes_on_the_results": {"notes": ["By Löwdin's projections, Bi's p orbital along the axis of Vzz holds 0.76 electrons, and the two across it 0.73 each on average. These counts move charge from anions to cations, so they compare only between sites with like neighbours, and to about 0.03 electron. In our tests an imbalance of under 0.2 electron followed the gradient poorly."]}, "run_times": {"this_property": ["r²SCAN+rVV10 single point with electric field gradients (16 atoms, 108 k-points, 800 eV cutoff): 3.1 min on 4 vCPUs (Intel Xeon).", "r²SCAN+rVV10 single point (16 atoms, 108 k-points): 70 s on 4 vCPUs (Intel Xeon).", "Together these used 17 vCPU-minutes."]}}